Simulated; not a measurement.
{"formula": "Mg4InGa2", "space_group": "R-3m", "property": "optical response and colour of a metal", "method": {"name": "r²SCAN", "program": "dft", "known_error": "In our tests on 21 metals, its reflectance near 633 nm missed the measured one by 4 percentage points in the median, but by 19 to 28 in copper, TiN and AuAl₂, and in an earlier test by 38 in VN."}, "notes": ["The spectrum is that of independent particles, without local fields or spin–orbit coupling. The free electrons' damping isn't calculated, but taken as 0.1 eV. The transitions between bands are smeared by 0.1 eV, and their lifetimes, which would smooth peaks and dips, are left out.", "A reflectance is a flat surface's at normal incidence, and the colour is that of its mirror reflection in daylight. They and ε are means over polarisations. The film is free-standing and has that mean ε, and the sunlight is AM1.5G. The sphere is far smaller than the wavelength, and a value for a range is a mean over photon energy. The dip is the lowest clear local minimum from 390 to 750 nm, and its place is only rough.", "The lowest plasmon is taken as the first energy at which ε₁ rises through zero with an ε₂ under 2, or under 5 if that zero is sharp. The strongest peak of energy loss can lie far higher. Over 8 eV ε₁ often grazes zero, so the plasmon can be many eV wide, and another zero could have counted. Its energy hasn't been tested against measurement."], "values": {"unscreened_plasma_energy_of_free_electrons_eV": 5.38, "least_unscreened_plasma_energy_over_polarisations_eV": 5.27, "polarisation_of_plasmon_and_onset": "none, as they are those of the mean ε", "lowest_plasmon_eV": 12.03, "interband_onset_eV": null, "reflectance_percent": {"450 nm": 76, "550 nm": 80, "633 nm": 78, "650 nm": 78}, "permittivity_at_633_nm": {"ε1": -29, "ε2": 35}, "dip_in_reflectance": {"wavelength_nm": 460, "reflectance_percent": 76}, "interband_ε2": {"0.5 eV": 29, "0.75 eV": 30, "1 eV": 62, "1.25 eV": 73, "1.5 eV": 78, "2 eV": 33, "3 eV": 11, "5 eV": 1.6}, "plasmonic_quality_−ε1/ε2_at_633_nm": 0.83, "colour_CIELAB": {"L*": 91, "a*": -1, "b*": 1, "C*": 2}, "sunlight_absorbed_by_an_opaque_piece_percent": 25, "daylight_through_a_10_nm_film_percent": 11, "width_of_hyperbolic_range_eV": 0.0, "absorption_of_a_small_sphere_in_water_um2_per_um3": {"400 to 700 nm": 7.0, "700 to 1350 nm": 1.9}, "mean_interband_ε2_from_800_to_2500_nm": 55}, "structure": {"cell": {"a": 4.726, "c": 23.271}, "sites": [["Mg", "6c", 0, 0, 0.1301], ["Mg", "6c", 0, 0, 0.3855], ["In", "3a", 0, 0, 0], ["Ga", "6c", 0, 0, 0.2493]], "relaxed_in": "r²SCAN", "starting_structure": "a calculated one from the Alexandria database"}, "ground_state": {"method": "r²SCAN", "program": "dft", "energy_above_hull_meV_per_atom": 79, "magnetic_order": "none"}, "notes_on_the_results": {"notes": ["The free electrons' plasma energy is 5.38 eV (5.4 across c and 5.3 along c). The mean ε₁ first rises through zero at 0.72 eV, but with an ε₂ of 35 that is too damped to count as a plasmon. The lowest zero that is sharp, or has little loss, is the plasmon at 12.03 eV.", "Up to 8 eV, the mean ε₂ of the transitions between bands has a local peak of 83 at 1.4 eV. It is already over 1 at 0.3 eV, the lowest energy that is looked at, so no onset is given. A clear window, in which it stays under 1 just above the plasmon, is looked for only where the plasmon lies under 5 eV.", "The absorption of a small sphere of it in water has no strong, clear peak between 0.5 and 5 eV, but rises to 97 μm² per μm³ by 5 eV. The sphere's plasmon needs ε₁ near −3.5 and a small ε₂.", "From 0.65 eV to 0.78 eV, ε₁ is negative for one polarisation and positive for another, and that is the widest of several such stretches. But to count as hyperbolic it has to be larger in size than ε₂ in both, and no such range is 0.05 eV wide. Within that stretch it comes nearest at 0.69 eV, where ε is −17 + 38i across c and 12 + 26i along c."]}, "run_times": {"this_property": ["r²SCAN single point with independent-particle optics (7 atoms, 500 k-points, 83 bands, k·p interpolation between the k-points): 95 s on 4 vCPUs (Intel Xeon)."]}}